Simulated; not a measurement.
{"formula": "Fr2LiScF6", "space_group": "Fm-3m", "property": "band gap", "method": {"name": "HSE06, without phonons or spin–orbit coupling, but for the values that name the coupling", "program": "dft"}, "notes": ["The change that spin–orbit coupling makes to the gap is from HSE06 made self-consistent with it.", "The remaining notes are on the crystal's structure and ground state.", "Nearly all the compounds of Fr from which the hull is built are copies of like elements' compounds, so a missing competing phase is likelier than usual."], "structure": {"cell": {"a": 8.818}, "sites": [["Fr", "8c", 0.25, 0.25, 0.25], ["Li", "4a", 0, 0, 0], ["Sc", "4b", 0.5, 0.5, 0.5], ["F", "24e", 0.2677, 0, 0]], "relaxed_in": "r²SCAN", "starting_structure": "a guess, made by putting other elements into another crystal's structure, with its cell estimated from like compounds, by learned potentials and a fit to DFT's volumes"}, "values": {"band_gap_eV": 8.81, "gap_type": "direct", "valence_top_at": "Γ", "conduction_bottom_at": "Γ", "least_direct_gap_eV": 8.81, "band_gap_with_spin_orbit_eV": 8.07, "least_direct_gap_with_spin_orbit_eV": 8.07}, "ground_state": {"method": "r²SCAN", "program": "dft", "energy_above_hull_meV_per_atom": 50, "band_gap_eV": 7.18, "band_gap_with_spin_orbit_eV": 6.64, "magnetic_order": "none"}, "notes_on_the_results": {"on_the_method": {"known_error": "In our tests on 19 halides to which it gave over 6 eV, HSE06 was 2 eV narrower than the measured gap on average."}}, "run_times": {"this_property": ["HSE06 single point with band energies (10 atoms, 3×3×3 k-mesh, bands at 4 k-points): 18 s on 16 vCPUs (Intel Xeon).", "HSE06 single point (10 atoms, 3×3×3 k-mesh): 6 s on 16 vCPUs (Intel Xeon).", "HSE06+SOC single point (10 atoms, 3×3×3 k-mesh): 2.5 min on 16 vCPUs (Intel Xeon).", "Together these used 46 vCPU-minutes."]}}